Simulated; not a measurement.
{"formula": "MnPd8Pt2", "space_group": "C2/m", "property": "relaxed structure and formation energy", "method": {"name": "r²SCAN", "program": "dft", "known_error": "On magnetic metals in our tests, it missed measured formation enthalpies by 0.08 eV per atom and volumes by 2% on average. Its competing phases and elements may have used any of our builds. Put on one zero, their energies agreed within 0.13 meV per atom in nine of ten, but about one magnetic run in fifty ended in another state."}, "notes": ["A learned potential took the relaxation's first steps, and DFT finished it. No distortion of lower symmetry was looked for, except any that an order of spins or orbitals brings, so the crystal may be unstable against one.", "The values with spin–orbit coupling rest on a further run, with no atom moved and the spins started along c. All the others leave it out.", "The hull is built from a list of measured and predicted phases of these elements, in the same method. Most of those were relaxed by a learned potential and then loosely by DFT, which in a few left the potential's cell as it was.", "In our tests the cohesive energies of 22 transition metals missed by 0.4 eV per atom on average, and a compound carries its elements' errors in proportion.", "The states at the Fermi level are averaged over about 0.1 eV.", "A label such as Pd1 counts that element's sites, in the structure's order.", "The formation energy is relative to antiferromagnetic δ-Mn (lower in r²SCAN than its usual form), fcc Pd (ferromagnetic in r²SCAN, unlike the real metal; the moments lower that metal by about 10 meV per Pd atom) and fcc Pt.", "Our list of phases has no other structure of this formula, so none was compared.", "r²SCAN can give a metal moments that are too large, or that the real one lacks, and can choose the wrong order."], "values": {"formation_energy_eV_per_atom": -0.157, "energy_above_hull_meV_per_atom": 17, "cohesive_energy_eV_per_atom": 4.46, "band_gap_eV": 0.0, "states_at_fermi_level_per_eV_per_atom": 1.12, "unenhanced_sommerfeld_coefficient_mJ_per_K2_per_mol_of_atoms": 2.64, "density_g_per_cm3": 13.09, "volume_Å3_per_atom": 14.95, "magnetic_order": "ferromagnetic", "kind_of_order_is_decided_in_this_method": true, "net_moment_μB_per_formula_unit": 7.07, "formation_energy_with_spin_orbit_eV_per_atom": -0.158, "band_gap_with_spin_orbit_eV": 0.0, "states_at_fermi_level_with_spin_orbit_per_eV_per_atom": 1.2, "dimensions_of_bonding": 3, "is_polar": false, "nearest_neighbours_Å": {"Mn–Pd": 2.73, "Pd–Pd": 2.73, "Pt–Pt": 2.75}, "neighbours": {"Mn": "12 Pd (2 at 2.73, 8 at 2.75 and 2 at 2.76 Å) [cuboctahedron]", "Pd1": "1 Mn at 2.73 Å, 8 Pd at 2.74 to 2.81 Å and 3 Pt (2 at 2.77 and 1 at 2.78 Å) [cuboctahedron]", "Pd2": "8 Pd at 2.75 to 2.81 Å, 1 Mn at 2.76 Å and 3 Pt (2 at 2.77 and 1 at 2.79 Å) [cuboctahedron]", "Pd3": "7 Pd at 2.73 to 2.79 Å, 2 Mn at 2.75 Å and 3 Pt (1 at 2.76 and 2 at 2.82 Å) [cuboctahedron]", "Pd4": "9 Pd at 2.73 to 2.79 Å, 2 Mn at 2.75 Å and 1 Pt at 2.76 Å [cuboctahedron]", "Pt": "2 Pt at 2.75 Å and 10 Pd at 2.76 to 2.82 Å [cuboctahedron]"}, "shortest_distances_of_other_pairs_Å": {"Mn–Mn": 3.91, "Mn–Pt": 3.96}, "lowest_mixture_of_other_formulas": [{"formula": "Pd", "share_of_atoms": 0.545}, {"formula": "MnPd4Pt", "space_group": "Cmmm", "share_of_atoms": 0.273, "formation_energy_eV_per_atom": -0.294, "structure_is_by_analogy": true}, {"formula": "MnPt3", "space_group": "Pm-3m", "share_of_atoms": 0.182, "formation_energy_eV_per_atom": -0.515, "structure_is_from": "the Materials Project"}], "energy_above_that_mixture_meV_per_atom": 17}, "structure": {"cell": {"a": 14.132, "b": 3.91, "c": 6.158, "beta": 104.81}, "sites": [["Mn", "2a", 0, 0, 0], ["Pd", "4i", 0.09, 0, 0.4482], ["Pd", "4i", 0.1813, 0, 0.9099], ["Pd", "4i", 0.3656, 0, 0.8213], ["Pd", "4i", 0.4549, 0, 0.2706], ["Pt", "4i", 0.2748, 0, 0.3672]], "relaxed_in": "r²SCAN", "before_relaxation": {"source": "a calculated one from the Alexandria database", "space_group": "C2/m", "cell": {"a": 14.185, "b": 3.949, "c": 6.228, "beta": 105.32}, "sites": [["Mn", "2a", 0, 0, 0], ["Pd", "4i", 0.09, 0, 0.4478], ["Pd", "4i", 0.181, 0, 0.9093], ["Pd", "4i", 0.3657, 0, 0.8222], ["Pd", "4i", 0.4552, 0, 0.2702], ["Pt", "4i", 0.2746, 0, 0.367]]}}, "notes_on_the_results": {"notes": ["The relaxed crystal is itself among the listed phases, one from Alexandria."]}, "run_times": {"relaxation_and_ground_state": ["The learned potential PET-OMat, first guess at the structure, which DFT may not use (11 atoms): 10 s on 4 vCPUs (Intel Xeon).", "r²SCAN single point (11 atoms, 72 k-points, spin-polarised): 14 s on 4 vCPUs (AMD EPYC).", "r²SCAN single point, 16 runs (spin-polarised): from 10 s (11 atoms, 200 k-points, light settings) to 3.0 min (44 atoms, 160 k-points) on 16 vCPUs, summing to 8.7 min.", "r²SCAN relaxation, 3 runs (spin-polarised): from 21 s (11 atoms, 225 k-points, 4 steps) to 71 s (44 atoms, 56 k-points, 4 steps) on 16 vCPUs (AMD EPYC), summing to 1.9 min.", "r²SCAN single point with band energies (11 atoms, 640 k-points, bands at 372 k-points, spin-polarised): 48 s on 16 vCPUs (AMD EPYC).", "r²SCAN single point with density of states (11 atoms, 135 k-points, 1,080-point k-mesh for the density of states, spin-polarised): 20 s on 16 vCPUs (AMD EPYC).", "r²SCAN+SOC single point with density of states (11 atoms, 135 k-points, 1,080-point k-mesh for the density of states): 89 s on 16 vCPUs (AMD EPYC).", "Together these used 3.6 vCPU-hours."]}}